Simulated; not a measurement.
{"formula": "Y5Rh2Ge", "space_group": "I4/mcm", "property": "electric field gradients and quadrupole couplings", "method": {"name": "r²SCAN", "program": "dft", "known_error": "In our tests on 74 crystals, 83 quadrupole couplings of various elements lay typically 10% from the measured ones, and within 25% four times in five, though small ones can be far off."}, "notes": ["The gradients are for atoms at rest. Vzz is the tensor's principal value of largest size. A coupling is the size of eQVzz/h, for the isotope's tabulated quadrupole moment Q (Stone, IAEA, INDC(NDS)-0833, 2021). A site's number counts its element's sites in the structure's order."], "caution": "Some of these results are doubtful; see the notes after them.", "structure": {"cell": {"a": 7.643, "c": 13.175}, "sites": [["Y", "4c", 0, 0, 0], ["Y", "16l", 0.1612, 0.6612, 0.1413], ["Rh", "8h", 0.3637, 0.8637, 0], ["Ge", "4a", 0, 0, 0.25]], "relaxed_in": "r²SCAN", "starting_structure": "a calculated one from the Alexandria database"}, "values": {"sites": {"Y1": {"Vzz_1e21_V_per_m2": 4.55, "asymmetry": 0.0}, "Y2": {"Vzz_1e21_V_per_m2": -2.47, "asymmetry": 0.77}, "Rh": {"Vzz_1e21_V_per_m2": -6.77, "asymmetry": 0.54}, "Ge": {"Vzz_1e21_V_per_m2": -0.86, "asymmetry": 0.0, "Vzz_axis": "along c (towards a neighbouring Y)", "isotope": "73Ge", "quadrupole_coupling_size_MHz": 4.07, "highest_NQR_line_MHz": 0.678}}}, "ground_state": {"method": "r²SCAN", "program": "dft", "energy_above_hull_meV_per_atom": 58, "magnetic_order": "none"}, "notes_on_the_results": {"notes": ["By Löwdin's projections, Ge's p orbital along the axis of Vzz holds 1.15 electrons, and the two across it 1.14 each on average. These counts move charge from anions to cations, so they compare only between sites with like neighbours, and to about 0.03 electron. In our tests an imbalance of under 0.2 electron followed the gradient poorly.", "At Y1, Y2 and Rh, a coarser mesh of k-points may change the gradient by up to a quarter, or by 0.04 × 10²¹ V/m² where it is small."]}, "run_times": {"this_property": ["r²SCAN single point with electric field gradients (16 atoms, 600 k-points): 17 s on 16 vCPUs (Intel Xeon).", "r²SCAN single point with electric field gradients (16 atoms, 245 k-points): 30 s on 4 vCPUs (Intel Xeon).", "r²SCAN single point (16 atoms, 245 k-points): 63 s on 4 vCPUs (Intel Xeon).", "Together these used 11 vCPU-minutes."]}}